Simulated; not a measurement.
{"defect": "a vacancy of O", "place": "1.9 Å from the electrode's outer plane at interface 2", "stack": "amorphous HfO₂ between TaN(001) electrodes", "series": ["A vacancy of O, in a stack of amorphous HfO₂ between TaN(001) electrodes, by its depth", "A vacancy of O at the interface, for amorphous HfO₂ between electrodes, by the electrode"], "model": "The clean cell has 301 atoms and an area of 126 Å², with sides of 11.2 and 11.2 Å. It repeats the electrode and the oxide with no vacuum, so it's a shorted capacitor with two interfaces, whose outer planes of metal are 18.6 Å apart. The electrode is 5 atomic planes of stoichiometric rock-salt TaN(001). It has r²SCAN's lattice. The oxide has its exact formula, with no further oxygen for the electrode. So thin a glass lies partly in layers along the electrodes. The learned potential PET-MAD melted the oxide and cooled it over 19 ps to its bulk's density, with springs that kept the electrode whole and the layers from mixing. r²SCAN took the lowest of 3 such stacks, moved oxygen between its faces and its middle to let out a frozen charge, tried 28 local disturbances on it (none of the last round lowered it by over 0.06 eV), and relaxed its atoms and period. It is one model, and a real interface has many structures. A barrier comes from a straight line through the oxide's inner potentials, extended towards the metal, though in a glass they can bend. ", "method": "Plane-wave PAW DFT, with waves that fade out about a cutoff of 510 eV and end at 561, a shifted 2×2×1 k-mesh and 0.2 eV of Gaussian smearing, extrapolated to none. The meta-GGA r²SCAN relaxed all the atoms. The screened hybrid HSE06, the meta-GGA LAK and the GGA PBEsol are single points on its structures. Each functional's last run had a search for lower electronic states, and a free spin unless a note says otherwise. A hybrid gives the oxide the widest gap of these, and is the least suited to the metal. The learned potential PET-MAD relaxed 8 starts at this site. r²SCAN relaxed 2 of the resulting forms. Before r²SCAN's lowest form was chosen, another learned potential relaxed 64 distortions of the best so far, and r²SCAN relaxed 2 of the new forms that it gave. The lattice is the clean stack's. Every formation energy includes r²SCAN's step to a 4×4×1 mesh, which is +0.02 eV. The oxide's band edges are its bulk's in the same functional, lined up by the potential at its inner atoms. A glass's lie in the tails of its bands. The cell is neutral, so any charge on the defect comes from the electrodes, whose Fermi level sets it. Every value is for this cell's 8.0 × 10¹³ defects per cm², with no correction to a lone defect. Inside the oxide that density favours smaller charges, lowers a positive defect's levels and raises a negative one's. No value has vibrations or temperature.", "known_errors": "Against 10 measured barriers for electrons, in stacks with stoichiometric interfaces, HSE06 was 1.34 eV off on average (42% of their size), mostly too low. That failed our check, as it did no better between like cases than predicting no change. Against 8 measured barriers for electrons, in stacks with oxidised interfaces, HSE06 was 0.80 eV off on average (25% of their size), mostly too low. That failed our check, as it did no better between like cases than predicting no change. A defect's shift of the barrier had the measured sign in 9 of 9 cases in HSE06, as a median over sites, though 7 of those medians were under 0.1 eV. No formation energy or size of a shift was checked. Where this model's barriers differ from a real gate's, a defect inside the oxide can take another charge there, and its energy differs by about its charge times that. In r²SCAN, doubling the cell's area (at one k-point) lowered the formation energies of charged defects inside the oxide by 0.07 to 0.21 eV in HfO₂ (four cases, averaging 3.5% of their mean size) and by 0.4 to 0.5 eV in SiO₂ (three, 23%). It moved two in amorphous Al₂O₃ by −0.1 and +0.7 eV, the second of which had rebuilt the small cell's glass, and two at an interface by up to 0.06 eV. A harder search, from other random starts, agreed within 0.02 eV in 22 of 23 sampled cases, and lowered one O vacancy in a glass by 1.4 eV (23%). Both used only PET-MAD. Further starts from another learned potential lowered 5 of 50 cases by over 0.1 eV, by a median of 0.4 eV (19%) and up to 4.8, and the method says whether this case had those. No search annealed, so a lower form can still be missed, above all in a glass.", "notes": ["In r²SCAN N2 has left its own site and taken the O's, so the values include that move, and the vacancy is no longer at the place given.", "In r²SCAN the bonding also changed over 5 Å from the defect (Ta21–O204), which is particular to this model, and the bands' shifts include that dipole.", "The barrier's shift is this form's, and not the defect's in general. In r²SCAN another form, in which no atom has left its site, is 0.12 eV higher, and at this cell's density shifts it by −0.03 eV instead of +0.22."], "conventions": "A formation energy exchanges atoms with O₂ molecules. Edges and peaks count from the Fermi level, and the near atoms' places from the defect, with z rising through the oxide from interface 1 to 2. The barrier runs from the Fermi level to the oxide's conduction edge. The bands' shift fades towards a far electrode because the two are shorted. The barrier's shift follows that of the bands back to the nearer interface, and a positive one raises the electrode's effective work function. A peak is one in the density of Kohn–Sham states on the oxide's atoms near the defect, between −5 and +2.8 eV, and isn't a charge transition level. An orbital of both spins that lay wholly on those atoms would count as two states. The energy of moving this site's O atom elsewhere is the vacancy's formation energy plus that of the O in its new place, in a separate cell with r²SCAN's structure, so the two don't interact. A negative scavenging energy means that the electrode's interior would take it. An O that is added at the interface often takes another's site and pushes that one along it or into the oxide, so its energy depends on this model's structure.", "the_site_in_the_clean_stack_in_r²SCAN": [{"atom": "O150", "bonds_angstrom": ["Hf 2.02", "Ta 2.05", "Hf 2.24"], "bader_charge": -1.33}], "formation_energy_eV": {"HSE06": 5.35, "LAK": 5.23, "r²SCAN": 5.56, "PBEsol": 5.28}, "scavenging_energies_eV": {"between the electrode's inner atoms": {"HSE06": 4.82, "LAK": 4.12, "r²SCAN": 4.53, "PBEsol": 4.58}, "in a vacancy of N that the electrode already has": {"HSE06": 3.82, "LAK": 3.83, "r²SCAN": 3.64, "PBEsol": 3.07}}, "moving_its_O_to_the_nearer_interface_eV": {"HSE06": 1.21, "LAK": 1.52, "r²SCAN": 1.35, "PBEsol": 0.9}, "electron_barrier_of_the_clean_interface_eV": {"HSE06": 1.11, "LAK": 0.76, "r²SCAN": 0.78, "PBEsol": 0.62}, "shift_of_that_barrier_eV": {"HSE06": 0.24, "LAK": 0.23, "r²SCAN": 0.22, "PBEsol": 0.2}, "agreement_of_the_functionals": {"formation_energy": "the same sign in all, with a spread of 0.33 eV, or 6% of its mean size", "shift_of_the_barrier": "the same sign in all, with a spread of 0.04 eV, or 18% of its mean size"}, "relaxed_structure": {"r²SCAN": {"bonds_angstrom": {"Hf155": {"O149": 2.08, "N2": 2.09, "O160": 2.12, "O168": 2.2, "O234": 2.32, "O173": 2.63, "O255": 2.78}, "Ta5": {"N2": 2.1, "N3": 2.19, "N1": 2.21, "N11": 2.24, "N27": 2.37}, "Hf248": {"O174": 2.09, "O234": 2.15, "O241": 2.2, "O175": 2.2, "N2": 2.24, "O153": 2.28, "N11": 2.35}}, "distances_across_the_vacancy_angstrom": {"Hf155–Hf248": {"now": 3.19, "clean": 3.28}, "Hf155–Ta5": {"now": 3.22, "clean": 3.39}, "Ta5–Hf248": {"now": 3.42, "clean": 3.41}}, "new_bonds_between_host_atoms_angstrom": {"N2–Hf145": 2.67, "N2–Hf157": 2.57, "N2–Hf248": 2.24, "Ta21–O204": 2.56}, "broken_bonds_angstrom": {"N2–Ta12": 4.96, "N2–Ta13": 4.03, "N2–Ta22": 3.73, "N2–Ta34": 5.0}, "largest_move_of_a_host_atom_angstrom": {"within 5 Å": 3.17, "beyond": 0.4}, "near_atoms_angstrom": {"N2": [-0.09, 0.26, -0.19], "Hf155": [0.27, -1.78, -0.44], "Ta5": [-0.16, 0.38, 1.9], "Hf248": [2.0, 0.88, -0.69], "O234": [1.37, -0.6, -2.11], "N11": [2.05, 0.58, 1.64], "N1": [-0.47, 2.47, 1.25], "Hf157": [-1.03, 2.58, -0.78], "Hf145": [-0.23, 0.31, -2.86], "O175": [0.66, 2.01, -2.03], "O149": [-1.65, -2.46, 0.0], "N3": [-2.27, -0.2, 2.05], "O168": [2.44, -1.87, -0.13], "O255": [-1.55, -1.27, -2.49], "Ta22": [2.2, -1.68, 2.01], "O290": [-2.01, 1.42, -2.44], "O275": [-2.87, 2.05, 0.02], "O174": [2.04, 2.89, -0.1], "O160": [0.5, -3.23, -1.98], "N27": [0.02, 0.15, 4.25], "O153": [4.18, 0.81, -0.04], "O241": [3.22, 1.68, -2.35], "O173": [0.77, -4.3, 0.09]}}}, "other_minima_without_the_electronic_search": {"r²SCAN": [{"eV_higher": 0.04}, {"eV_higher": 0.12}]}, "electrons": {"HSE06": {"oxide_edges_nearest_the_defect_in_the_clean_stack_eV": {"valence": -4.45, "conduction": 1.11}, "those_edges_as_the_layer_of_defects_shifts_them_eV": {"valence": -4.28, "conduction": 1.27}, "peaks_that_it_adds_in_that_gap": [{"eV": -4.04, "state": "filled", "states_on_the_near_atoms": 1.0, "mostly_on": ["O175", "Hf155"]}], "bader_electrons_gained_by_the_electrode": 1.03, "bader_charges": {"Hf155": 2.35, "Ta5": 1.71, "Hf248": 2.65}, "their_changes_from_the_clean_stack": {"Hf155": -0.35, "Ta5": -0.27, "Hf248": -0.06}, "spin_on_the_near_atoms_muB": 0.0, "shift_of_the_oxide's_bands_eV_by_distance_from_that_interface": {"4 Å": 0.17, "7 Å": 0.15, "10 Å": 0.13, "12 Å": 0.09, "15 Å": 0.04}}, "LAK": {"oxide_edges_nearest_the_defect_in_the_clean_stack_eV": {"valence": -3.82, "conduction": 0.76}, "those_edges_as_the_layer_of_defects_shifts_them_eV": {"valence": -3.66, "conduction": 0.92}, "peaks_that_it_adds_in_that_gap": [{"eV": -3.35, "state": "filled", "states_on_the_near_atoms": 1.3, "mostly_on": ["O234", "O175", "Hf155"]}], "bader_electrons_gained_by_the_electrode": 1.06, "bader_charges": {"Hf155": 2.36, "Ta5": 1.78, "Hf248": 2.65}, "their_changes_from_the_clean_stack": {"Hf155": -0.36, "Ta5": -0.25, "Hf248": -0.05}, "spin_on_the_near_atoms_muB": 0.0, "shift_of_the_oxide's_bands_eV_by_distance_from_that_interface": {"4 Å": 0.16, "7 Å": 0.14, "10 Å": 0.13, "12 Å": 0.09, "15 Å": 0.04}}, "r²SCAN": {"oxide_edges_nearest_the_defect_in_the_clean_stack_eV": {"valence": -3.67, "conduction": 0.78}, "those_edges_as_the_layer_of_defects_shifts_them_eV": {"valence": -3.52, "conduction": 0.93}, "peaks_that_it_adds_in_that_gap": [{"eV": -3.16, "state": "filled", "states_on_the_near_atoms": 1.1, "mostly_on": ["O234", "O175", "Hf155"]}], "bader_electrons_gained_by_the_electrode": 1.02, "bader_charges": {"Hf155": 2.3, "Ta5": 1.68, "Hf248": 2.6}, "their_changes_from_the_clean_stack": {"Hf155": -0.36, "Ta5": -0.27, "Hf248": -0.06}, "spin_on_the_near_atoms_muB": 0.0, "shift_of_the_oxide's_bands_eV_by_distance_from_that_interface": {"4 Å": 0.15, "7 Å": 0.14, "10 Å": 0.12, "12 Å": 0.08, "15 Å": 0.04}}, "PBEsol": {"oxide_edges_nearest_the_defect_in_the_clean_stack_eV": {"valence": -3.28, "conduction": 0.62}, "those_edges_as_the_layer_of_defects_shifts_them_eV": {"valence": -3.15, "conduction": 0.74}, "peaks_that_it_adds_in_that_gap": [{"eV": -2.95, "state": "filled", "states_on_the_near_atoms": 1.4, "mostly_on": ["O234", "O175", "Hf155"]}], "bader_electrons_gained_by_the_electrode": 0.97, "bader_charges": {"Hf155": 2.2, "Ta5": 1.58, "Hf248": 2.48}, "their_changes_from_the_clean_stack": {"Hf155": -0.35, "Ta5": -0.28, "Hf248": -0.06}, "spin_on_the_near_atoms_muB": 0.0, "shift_of_the_oxide's_bands_eV_by_distance_from_that_interface": {"4 Å": 0.13, "7 Å": 0.12, "10 Å": 0.11, "12 Å": 0.07, "15 Å": 0.03}}}, "run_times": ["search of the defect's forms with the learned potential PET-MAD, 5 runs (300 to 302 atoms): 150 to 529 s each on 16 vCPUs (AMD EPYC, Intel Xeon).", "relaxation with r²SCAN, 22 runs (300 to 302 atoms): 140 to 1,855 s each on 32 vCPUs (AMD EPYC, Intel Xeon).", "single point with r²SCAN, 12 runs (300 to 302 atoms): 437 to 2,897 s each on 32 vCPUs (AMD EPYC, Intel Xeon).", "relaxations with a learned potential, and not DFT, 5 runs (300 to 302 atoms): 11 to 18 s each on one shared H100.", "single point with HSE06, 4 runs (300 to 301 atoms): 314 to 391 s each on one H200.", "single point with LAK, 6 runs (300 to 302 atoms): 1,322 to 6,007 s each on 32 vCPUs (AMD EPYC, Intel Xeon).", "single point with PBEsol, 6 runs (300 to 302 atoms): 747 to 2,204 s each on 32 vCPUs (AMD EPYC).", "survey of an interstitial's places with the learned potential PET-MAD, 2 runs (302 atoms): 174 to 232 s each on 16 vCPUs (AMD EPYC).", "single point with HSE06, 2 runs (302 atoms): 379 to 387 s each on one H100."]}